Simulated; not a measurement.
{"material": "rutile TiO₂ with 2 Y for Ti and 2 interstitial Li in 8 formula units, in the lowest arrangement found, stress-free", "wanted": "its permittivity, soft modes and gap, as a capacitor's dielectric", "series": ["rutile TiO₂ with 2 Y for Ti in 8 formula units, made neutral, in the lowest arrangement found, stress-free: what makes it neutral changes", "rutile TiO₂ with 2 M for Ti and 2 interstitial Li in 8 formula units, in the lowest arrangement found, stress-free: M changes", "rutile TiO₂ with n times 1 Y for Ti and 1 interstitial Li, in the lowest arrangement found, stress-free: the share changes"], "method": "Plane-wave PAW DFT in VASP 6.6.1 (a patched build, r10), at 0 K and without spin, in a neutral periodic cell, Ti₆Y₂Li₂O₁₆. It has a cutoff of 600 eV, mostly the GW potentials, a correction for Pulay stress, and 16 k-points, moved a quarter of a step off Γ. The learned potential PET-MAD relaxed all 82 distinct arrangements of the added and missing atoms. It then searched for distortions from 222 shaken starts, and PBEsol relaxed its lowest minimum. The arrangements had two searches, of which the second and longer favoured symmetric ones, and replaced the first only if PBEsol put it 3 meV per formula unit lower. As the cell repeats, its added Y and Li atoms form an endless network of sites under 4.7 Å apart. Each functional relaxed the atoms and the lattice itself, and went on downhill wherever a vibration at Γ was unstable, alone or with a strain, whose stiffness was taken from the learned potential. So only distortions with this cell's period were tried. Force constants are by central differences: along all 75 directions in PBEsol, and along the soft and polar ones (12 in r²SCAN+rVV10 and 17 in the LDA) in the others, with PBEsol's between the rest. Optical permittivities and Born charges are by perturbation theory, which VASP doesn't have for meta-GGAs. So each permittivity that is labelled r²SCAN+rVV10 has that functional's structure and forces, but PBEsol's optical part and Born charges on that structure. For fields of 1 MV/cm, the atoms are relaxed at fixed strain under the field's forces on their zero-field Born charges, with the symmetry that the field leaves. Gaps are on a finer mesh through Γ. A hybrid's is for the r²SCAN+rVV10 structure, as PBEsol's gap there plus the hybrid's change from it on a coarse mesh. The dielectric-dependent hybrid is PBE0 with its share of exact exchange set to 1 over PBEsol's mean optical permittivity there.", "definitions": "Permittivities are relative and at fixed strain, for one domain with classical ions at 0 K, and have no part from moving walls, hopping defects or carriers. a, b and c are the conventional axes of the ideal rutile structure, as this cell deforms them. Where it shears them, values along a, b and c are along the three perpendicular directions that lie nearest to them. A mean is a third of the trace. A numerical range is for every force constant being 0.1 eV/Å² stiffer or softer, and a permittivity is given as over a value where a direction that carries a dipole is too flat to resolve. The permittivity between two fields is the change in electric displacement over the change in field, each applied to the relaxed cell. An axis's soft mode is the lowest transverse vibration that gives at least a tenth of the ions' permittivity along it, or else the one that gives most. Where several give about a tenth, a slight change in the forces can change which that is. A negative frequency is an imaginary one. A polar distortion is one that allows a polarisation which the ions on their ideal sites wouldn't, and may be only a dopant's off-centring. Shifts are from the nearest ideal sites, less the anions' mean shift. Their polarisation has no part from the electrons, and includes that of the atoms that move around a dopant or vacancy, which isn't ferroelectricity. Space groups hold within 0.012 Å, and coordinations are Hoppe's effective ones. A cell's framework is the bonds of the cations on Ti's sites, up to 1.3 times each one's mean length. The cell counts as its phase while it keeps most of the ideal framework's bonds, gains few others, and keeps roughly its shape, so it may be tilted, distorted, or rebuilt around a dopant.", "known_errors": ["Against measurements, where the first method is judged by marks that were set beforehand. In these checks alone, a cell with any polar distortion counts as having a 1/ε of 0, since none of the measured crystals is ferroelectric.", "1/ε of rutile, anatase, SnO₂ and GeO₂ at room temperature, in r²SCAN+rVV10, PBEsol and the LDA: 7 values are off by a mean 27%, 31% and 21%, or with signs −23%, −31% and −19% (mark 20%). That misses.", "1/ε of rutile, titanates and BaZrO₃ under 50 K, in r²SCAN+rVV10, PBEsol and the LDA: 6 values are off by a mean 32%, 49% and 31%, or with signs −27%, −49% and −2.7% (mark 20%). That misses.", "1/ε between undoped oxides or their axes, in r²SCAN+rVV10, PBEsol and the LDA: 20 changes are off by 23%, 24% and 26% of their mean size (mark 50%); the sign is right in 20, 20 and 20 of 20 (mark 80%). That passes. Scored again afterwards, with each polar cell's own permittivity: 20 changes are off by 24%, 26% and 26% of their mean size; the sign is right in 20, 19 and 20 of 20.", "1/ε with doping or alloying, in rutile, perovskites and MgO, where Al in rutile has only a sign, in r²SCAN+rVV10, PBEsol and the LDA: 7 changes are off by 132%, 122% and 136% of their mean size (mark 50%); the sign is right in 8, 5 and 7 of 10 (mark 80%). That misses. Scored again afterwards, with each polar cell's own permittivity: 7 changes are off by 62%, 72% and 63% of their mean size; the sign is right in 8, 6 and 7 of 10.", "SrTiO₃'s permittivity between ±1 MV/cm at room temperature, from a fit that is probably extrapolated, and which of two directions in rutile a field lowers more, in r²SCAN+rVV10, PBEsol and the LDA: 1 value is off by 39%, 54% and 17%, or with signs 39%, 54% and 17% (mark 30%); the sign is right in 1, 1 and 1 of 1 (mark 100%). That misses.", "Undoped oxides' soft modes at room temperature, in r²SCAN+rVV10, PBEsol and the LDA: 11 values are off by a mean 17%, 27% and 15%, or with signs −14%, −27% and −9% (mark 15%). That misses.", "Undoped oxides' lattice constants at room temperature, in r²SCAN+rVV10, PBEsol and the LDA: 12 values are off by a mean 0.2%, 0.3% and 1.2%, or with signs −0.2%, −0.3% and −1.2% (mark 0.5%). That passes.", "Undoped oxides' optical permittivity, which for the first method is PBEsol's on its structure, in r²SCAN+rVV10, PBEsol and the LDA: 7 values are off by a mean 15%, 16% and 15%, or with signs 15%, 16% and 15% (mark 10%). That misses.", "Undoped oxides' gaps, mostly optical ones, in HSE06, the dielectric-dependent hybrid, r²SCAN+rVV10, PBEsol and the LDA: 18 values are off by a mean 8%, 6%, 29%, 42% and 40%, or with signs −2.6%, 3.0%, −29%, −42% and −40% (mark 10%); 11 changes are off by 38%, 20%, 38%, 48% and 43% of their mean size (mark 50%); the sign is right in 10, 11, 10, 9 and 10 of 11 (mark 80%). That passes.", "Undoped rutile TiO₂ is much too soft here. Its permittivity in r²SCAN+rVV10 is about 270 along a and 440 along c, against a measured 90 and 167 at room temperature, and 115 and 251 at 4 K (Samara and Peercy). So it probably turns polar too readily with strain or dopants. In PBEsol even the stress-free crystal distorts, by its vibration at (½, ½, ¼), which the real one doesn't.", "A ferroelectric cell's permittivity is that of one frozen domain. So a dopant or strain that makes it more polar can lower it here, and yet raise it at room temperature, by bringing the Curie point nearer. No such permittivity has a check against measurements.", "A finer k-mesh moved a soft mode's force constant by up to 0.1 eV/Å² in rutile, anatase and SrTiO₃, which is about 3% of a permittivity of 100, and 30% of one of 1,000. Equivalent axes can differ by as much. Four cases were repeated whole on finer meshes, which moved their gaps by under 1%.", "In the first 63 repeats in Quantum ESPRESSO, with other potentials, PBEsol's 1/ε differed by a median 3%. Soft crystals differed more: KTaO₃'s permittivity was about 330 here and 2,500 there, and BaO's 109 and 75.", "A doped cell is one arrangement, and not an average over them. So the arrangement, and the cell's shape, can decide the sign of a change, and of a trend with the share.", "The learned potential slightly favours polar forms. Of the first 135 cells that were searched again from another seed, two ended lower, by 1 and 4 meV per formula unit. "], "doubts": ["Some of these results are doubtful; see the notes after them."], "static_permittivity_along_a_b_c": {"r²SCAN+rVV10": [35.1, 35.1, 41.3], "PBEsol": [37.0, 37.0, 50.0], "LDA": [37.8, 35.4, 111]}, "mean_static_permittivity": {"r²SCAN+rVV10": 37.2, "PBEsol": 41.4, "LDA": 61.2}, "principal_static_permittivities": {"r²SCAN+rVV10": [20.7, 41.3, 49.6], "PBEsol": [22.6, 50.0, 51.5], "LDA": [20.7, 52.4, 111]}, "optical_permittivity_along_a_b_c": {"PBEsol on the r²SCAN+rVV10 structure": [5.38, 5.38, 5.78], "PBEsol": [5.34, 5.34, 5.78], "LDA": [5.54, 5.48, 6.27]}, "along c (the most polarisable axis in PBEsol)": {"static_permittivity's_numerical_range": {"r²SCAN+rVV10": [39.3, 43.9], "PBEsol": [46.5, 55.0], "LDA": [96.5, 140]}, "permittivity_between_fields_of_±1_MV_per_cm": {"r²SCAN+rVV10": 41.8, "PBEsol": 51.2, "LDA": 261}, "polarisation_gained_in_each_field_uC_per_cm2": {"r²SCAN+rVV10": [3.4, 3.84], "PBEsol": [4.12, 4.76], "LDA": [8.07, 38.05]}, "energy_stored_in_each_field_J_per_cm3": {"r²SCAN+rVV10": [1.67, 1.98], "PBEsol": [2.02, 2.46], "LDA": [3.8, 4.77]}}, "soft_mode_along_a_b_c_per_cm": {"r²SCAN+rVV10": [99, 99, 115], "PBEsol": [95, 95, 102], "LDA": [216, 216, 63]}, "its_share_of_the_ions'_permittivity": {"r²SCAN+rVV10": [0.1, 0.1, 0.38], "PBEsol": [0.12, 0.12, 0.48], "LDA": [0.42, 0.44, 0.22]}, "the_cell's_lowest_and_highest_optical_vibration_per_cm": {"PBEsol": [52, 819]}, "gap_eV": {"r²SCAN+rVV10": 3.02, "PBEsol": 2.62, "LDA": 2.54, "HSE06": 4.26, "dielectric-dependent hybrid": 4.35}, "dielectric-dependent_hybrid's_share_of_exact_exchange": 0.182, "space_group": {"r²SCAN+rVV10": "Ima2, with a polar distortion", "PBEsol": "Ima2, with a polar distortion", "LDA": "C2, with a polar distortion"}, "a_b_c_A": {"r²SCAN+rVV10": [4.834, 4.834, 3.118], "PBEsol": [4.847, 4.847, 3.103], "LDA": [4.816, 4.785, 3.052]}, "angles_deg": {"r²SCAN+rVV10": [90.0, 90.0, 84.7], "PBEsol": [90.0, 90.0, 84.4], "LDA": [90.0, 90.0, 85.5]}, "volume_per_formula_unit_A3": {"r²SCAN+rVV10": 36.27, "PBEsol": 36.28, "LDA": 35.06}, "mean_polar_shift_of_Ti_along_a_b_c_A": {"r²SCAN+rVV10": [0.0, 0.0, 0.108], "PBEsol": [0.0, 0.0, 0.105], "LDA": [0.0, 0.0, 0.04]}, "polarisation_of_the_ions'_shifts_by_formal_charges_uC_per_cm2": {"r²SCAN+rVV10": 21.5, "PBEsol": 21.1, "LDA": 9.8}, "saddles_that_it_left": {"LDA": ["Ima2, with a vibration of 21i per cm, for a gain of 0.36 meV per formula unit"]}, "what_explains_them_in_r²SCAN+rVV10": {"by_element": {"Ti": {"mean_bond_A": 1.918, "shortest_bond_A": 1.77, "coordination": 4.9, "largest_shift_A": 0.46, "mean_PBEsol_born_charge_along_a_b_c_e": [5.21, 5.21, 5.74]}, "Y": {"mean_bond_A": 2.24, "shortest_bond_A": 2.206, "coordination": 5.9, "largest_shift_A": 0.1, "mean_PBEsol_born_charge_along_a_b_c_e": [4.1, 4.1, 4.85]}, "O": {"largest_shift_A": 0.25, "mean_PBEsol_born_charge_along_a_b_c_e": [-2.61, -2.61, -2.88]}, "Li": {"mean_bond_A": 1.873, "shortest_bond_A": 1.817, "coordination": 3.8, "largest_shift_A": 0.59, "mean_PBEsol_born_charge_along_a_b_c_e": [1.12, 1.12, 0.94]}}, "framework's_bonds": {"ideal": 48, "lost": 2, "new": 0}, "valence_edge": {"over_the_mean_potential_at_the_oxygen_cores_eV": 122.27, "elements'_shares": {"O": 0.98}}, "conduction_edge": {"over_the_mean_potential_at_the_oxygen_cores_eV": 125.29, "elements'_shares": {"Ti": 0.93, "O": 0.05}}}, "changes": {"from": "rutile TiO₂, stress-free", "1000 over the mean static permittivity": {"r²SCAN+rVV10": 23.8, "PBEsol": 22.1, "LDA": 12.2, "methods_agree_on_the_sign": "yes"}, "the permittivity between fields of ±1 MV/cm along the most polarisable axis": {"r²SCAN+rVV10": -262.2, "PBEsol": -363.8, "LDA": -11.0, "methods_agree_on_the_sign": "yes"}, "the gap, in eV": {"r²SCAN+rVV10": 0.81, "PBEsol": 0.75, "LDA": 0.7, "HSE06": 0.86, "dielectric-dependent hybrid": 1.35, "methods_agree_on_the_sign": "yes"}}, "r²SCAN+rVV10_structure": {"cell_A": [[5.054, 5.054, 0.0], [4.604, -4.604, 0.0], [-4.829, -0.225, -6.235]], "fractional_positions": {"Ti": "0.3827 0.8645 0.7291; 0.1406 0.6201 0.2402; 0.8464 0.3645 0.7291; 0.5997 0.1201 0.2402; 0.9423 0.0066 0.0133; 0.5710 0.5066 0.0133", "Y": "0.2399 0.2542 0.5084; 0.7685 0.7542 0.5084", "O": "0.3952 0.1901 0.7922; 0.3952 0.6020 0.7922; 0.0962 0.7648 0.5297; 0.4342 0.7494 0.4989; 0.0988 0.3183 0.2266; 0.0988 0.9084 0.2266; 0.1940 0.5108 0.0215; 0.8970 0.1020 0.7922; 0.8970 0.6901 0.7922; 0.5647 0.2494 0.4989; 0.9335 0.2648 0.5297; 0.6279 0.4084 0.2266; 0.3275 0.0108 0.0215; 0.6903 0.0022 0.0044; 0.6279 0.8183 0.2266; 0.8141 0.5022 0.0044", "Li": "0.2085 0.2085 0.9169; 0.2085 0.7085 0.9169"}}, "notes_on_the_results": {"doubts": ["The functionals differ more than twofold on the static permittivity along c (the most polarisable axis in PBEsol).", "The functionals differ more than twofold on the polarisation of its ions' shifts, so their static permittivities are for different states.", "In the LDA a field of 1 MV/cm seems to switch the cell to another polarisation or form, which may even lie slightly lower, so the permittivity between the fields includes that jump, and may not be reversible.", "In r²SCAN+rVV10, PBEsol and the LDA the cell is polar, so its permittivity may be a frozen ferroelectric's, and far from that at room temperature."]}, "run_times": ["a search with the learned potential PET-MAD, 2 runs (26 atoms): 157 to 175 s each on 16 vCPUs (AMD EPYC).", "a search with the learned potential PET-MAD, 2 runs (26 atoms): 246 to 346 s each on 32 vCPUs (AMD EPYC).", "PBEsol relaxation in VASP, 4 runs (26 atoms): 187 to 340 s each on 16 vCPUs (AMD EPYC, Intel Xeon).", "PBEsol forces on displaced atoms in VASP, 9 runs (26 atoms): 951 to 1,664 s each on 16 vCPUs (AMD EPYC, Intel Xeon).", "r²SCAN+rVV10 relaxation in VASP, 3 runs (26 atoms): 811 to 1,760 s each on 16 vCPUs (AMD EPYC).", "PBEsol permittivity and Born charges by perturbation theory in VASP, 3 runs (26 atoms): 1,160 to 2,290 s each on 16 vCPUs (AMD EPYC, Intel Xeon).", "r²SCAN+rVV10 forces on displaced atoms in VASP, 8 runs (26 atoms): 610 to 1,658 s each on 16 vCPUs (AMD EPYC, Intel Xeon).", "r²SCAN+rVV10 relaxation under constant forces in VASP, 2 runs (26 atoms): 934 to 1,305 s each on 16 vCPUs (AMD EPYC).", "r²SCAN+rVV10 levels on a fine mesh in VASP (26 atoms): 508 s on 16 vCPUs (AMD EPYC).", "PBEsol relaxation under constant forces in VASP, 2 runs (26 atoms): 392 to 422 s each on 16 vCPUs (AMD EPYC).", "PBEsol levels on a fine mesh in VASP, 3 runs (26 atoms): 208 to 468 s each on 16 vCPUs (AMD EPYC, Intel Xeon).", "LDA relaxation in VASP, 3 runs (26 atoms): 406 to 1,131 s each on 16 vCPUs (AMD EPYC, Intel Xeon).", "LDA forces on displaced atoms in VASP, 9 runs (26 atoms): 247 to 961 s each on 16 vCPUs (AMD EPYC, Intel Xeon).", "LDA permittivity and Born charges by perturbation theory in VASP (26 atoms): 1,771 s on 16 vCPUs (AMD EPYC).", "LDA relaxation under constant forces in VASP, 4 runs (26 atoms): 344 to 1,250 s each on 16 vCPUs (AMD EPYC).", "LDA levels on a fine mesh in VASP (26 atoms): 335 s on 16 vCPUs (AMD EPYC).", "HSE06 single point in VASP, 2 runs (26 atoms): 500 to 686 s each on 32 vCPUs (AMD EPYC, Intel Xeon).", "dielectric-dependent hybrid single point in VASP (26 atoms): 644 s on 32 vCPUs (AMD EPYC)."]}